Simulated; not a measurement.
{"formula": "AgSb2As", "space_group": "P4mm", "property": "orbital make-up of the electronic states", "method": {"name": "r²SCAN, with Löwdin's projections of the states", "program": "our DFT code", "known_error": "In our tests on 61 crystals, our DFT code and VASP agreed within 0.05 eV on a centre and 1 point on a share nine times in ten, but another choice of orbitals often changes a share by 10 to 60% of itself, and typically moves a centre by 0.1 eV, or by 0.3 for an early metal's d and 0.7 for a metal's p."}, "notes": ["Our DFT code projects the states on free atoms' orbitals, made orthogonal by Löwdin's method, and our own script averages over energy, so counts and shares are approximate.", "A shell's centre is the mean energy of the middle 80% of its filled states, over all its element's atoms, and its marks are the means around their 10% and 90% points. Its count includes its share of the bonds, so a formally empty shell has one too.", "Energies are from the Fermi level, and states are counted down to −12 eV, or −17 for Sb 5s, Sb 5p, As 4s and As 4p. A shell may have gaps between its marks, so its centre is a mean and needn't be a level. Weight in a distant band can pull a mark far out, and the centre too.", "Densities of states are of both spins, and are converged to about 5%, except beside narrow peaks and in dips. Those at the Fermi level are averaged over about 0.1 eV, so beside a steep edge they take in its tail.", "The rest of the states lies in shells that aren't named, such as most elements' outer s, or in no orbital, as between the atoms. Most metals' empty p shells aren't projected on, so their neighbours' counts and shares take in part of that weight.", "These states are calculated without spin–orbit coupling, which would split Sb 5p."], "values": {"filled_shells": {"Ag 4d": {"electrons_per_atom": 9.8, "centre_eV": -5.02, "lower_mark_eV": -5.6, "upper_mark_eV": -3.9}, "Sb 5s": {"electrons_per_atom": 1.8, "centre_eV": -8.98, "lower_mark_eV": -11.8, "upper_mark_eV": -3.1}, "Sb 5p": {"electrons_per_atom": 3.2, "centre_eV": -3.05, "lower_mark_eV": -7.2, "upper_mark_eV": -0.6}, "As 4s": {"electrons_per_atom": 1.8, "centre_eV": -10.82, "lower_mark_eV": -12.9, "upper_mark_eV": -5.2}, "As 4p": {"electrons_per_atom": 3.5, "centre_eV": -3.41, "lower_mark_eV": -8.6, "upper_mark_eV": -0.8}}, "states_at_the_fermi_level_per_eV_per_atom": 0.35, "mean_states_per_eV_per_atom_in_ranges_from_the_fermi_level": {"−1.5 to 0 eV": 0.51, "−0.3 to 0 eV": 0.44, "0 to 0.3 eV": 0.34, "0 to 1.5 eV": 0.42}, "shares_at_the_fermi_level_percent": {"Sb 5p": 71, "As 4p": 12, "Ag 4d": 6, "Sb 5s": 4, "As 4s": 1, "the rest": 7}, "states_at_the_fermi_level_per_eV_per_atom_of_its_element": {"Ag 4d": 0.08, "Sb 5s": 0.025, "Sb 5p": 0.5, "As 4s": 0.013, "As 4p": 0.17}}, "structure": {"cell": {"a": 4.083, "c": 5.833}, "sites": [["Ag", "1a", 0, 0, 0], ["Sb", "1a", 0, 0, 0.4973], ["Sb", "1b", 0.5, 0.5, 0.9777], ["As", "1b", 0.5, 0.5, 0.5232]], "relaxed_in": "r²SCAN", "starting_structure": "a calculated one from the Alexandria database"}, "ground_state": {"method": "r²SCAN", "program": "our DFT code", "energy_above_hull_meV_per_atom": 129, "magnetic_order": "none"}, "notes_on_the_results": {"notes": ["Within 1.5 eV of the Fermi level the density of states, per eV and atom and averaged over about 0.1 eV, is highest (0.58) at −1.35 eV. Within 1.5 eV of the Fermi level it is lowest (0.32) at +1.35 eV."]}, "run_times": {"this_property": ["Our DFT code, r²SCAN single point with density of states (4 atoms, 486 k-points, 2,816-point k-mesh for the density of states): 41 s on 4 vCPUs (AMD EPYC)."]}}